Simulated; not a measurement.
{"film": "amorphous Ga₂O₃", "defect": "one added H", "method": "Plane-wave PAW DFT in VASP 6.6.1, with the potentials In_d, Ga_d_GW, Zn, O and H, at 450 eV, in a periodic amorphous cell of about 72 metal atoms, made self-consistent at the one k-point (¼, ¼, ¼). Each run begins with a rough one in PBEsol, which in a charged cell gives a BRMIX warning, as it starts from neutral atoms. Every run is a single point at a structure that r²SCAN relaxed in our DFT code, in a cell that a learned potential had quenched. A defect's structure is a minimum from a search about one site. It needn't be the lowest there, nor its charge the stable one. The cell has one defect for about 100 O, and a uniform background cancels any charge. Its O are matched to the perfect film's by the least movement, which also names any vacant site, and a distance from the defect is from the nearest of that site and its H. r²SCAN and LAK are meta-GGAs, and HSE06 is a screened hybrid. A quadrupole coupling, as NMR sees it, is C_Q = eQV_zz/h, where V_zz is the largest principal value in size of the electric field gradient at the nucleus, with the atoms at rest and no spin. η is that tensor's asymmetry, from 0 to 1, and near 1 the sign of C_Q means little. Q is 2.85783 for ²H, −25.58 for ¹⁷O, 772 for ¹¹⁵In, 107 for ⁷¹Ga and 122 for ⁶⁷Zn, in mb (Pyykkö, Mol. Phys. 116, 1328, 2018), the last good to 8%. The cores are frozen, so their polarisation is left out. The atoms described are any H, any hydroxyl's O, the nearest metal to any H on metal and, where electrons are trapped, the nearby metal or pair of metals whose spheres gain most s electrons in r²SCAN. Beside an H, those must also match the metals that hold the electrons in our DFT code. If that leaves no O or no metal, the most changed one is added, which is that within 4 Å whose 1s level the defect moves most, up or down. In, Ga and Zn count as bonded to O within 2.65, 2.35 and 2.5 Å, and to H within 2.45, 2.2 and 2.25, and H to O within 1.3.", "film's_making": "The film is modelled by 8 cubic, periodic and stoichiometric cells of 180 atoms, with no surface and no hydrogen of their own. A learned potential cooled each from a melt, at 10 K/ps from 1,900 to 700 K, at no pressure. r²SCAN relaxed the cells to zero pressure, though a cube keeps a shear stress of about 1 GPa, and aged them: it put a vacancy (neutral, and +2) or a proton at each O, or a hydride beside each metal atom, relaxed, undid that and relaxed again, and kept any form that was over 0.04 eV lower with no O–O or metal–metal bond. A wider search can still find lower ones. A sputtered or ALD film isn't made so, and its structure may differ.", "known_errors": "Against PySCF's r²SCAN with all electrons in 11 small molecules, the gradients at In, Ga and Zn were on average 10 to 12% too small with the usual potentials, and 2 to 4% with semicore ones, which free the next s and p shells. With either they were about 4% too small at O, and 3% too large at H. In four cells of amorphous InGaZnO₄, semicore potentials raised In's by 10%, Ga's by 9% and Zn's by 4%. No value here is corrected for that. In five defects' cells with the usual potentials, a cutoff of 600 eV or four k-points moved an element's in r²SCAN by under 1% on average. No larger cell was tried, and no second code has repeated a film.", "lab_check": "Against seven measured couplings of Zn, Ga and O in crystalline oxides and hydroxides, r²SCAN's median miss was 20%, which misses our bar of 15%, LAK's 20% and HSE06's 18%. r²SCAN's were 20 to 26% too small at three Ga, 43% at the one Zn, and up to 17% too large at three O. With semicore potentials, which we tried afterwards, its median miss was 18%. We found none at In or H, or in a film.", "series": "Quadrupole couplings: added H atoms in amorphous Ga₂O₃", "cell": {"name": "cell 8, site 83", "atoms_with_no_defect": "Ga72 O108", "side_Å": 12.96, "film's_density_g/cm³": 5.26}, "charge": "−1", "hydrogen_is": "H on metal", "atoms_within_4_Å_of_the_defect_or_described_below,_by_their_numbers_in_this_cell,_xyz_in_Å": "H 180: 0.00 0.00 0.00; Ga 4: 0.53 1.36 -0.39; O 157: -2.21 -0.07 0.39; Ga 40: -1.50 -1.72 0.76; O 147: -0.42 -2.32 -0.68; O 101: 2.35 1.07 0.27; O 125: -0.03 2.23 -1.89; O 83: 2.44 -1.39 -1.10; O 99: 0.56 2.88 0.79; O 134: -0.60 -1.91 2.37; Ga 59: 1.37 -2.77 -0.27; O 160: 2.06 -1.96 1.25; O 94: -0.41 -0.28 -3.08; Ga 19: -1.07 -1.79 -2.37; Ga 10: 3.19 -0.55 0.45; Ga 35: -3.35 0.43 -1.03; O 88: -1.68 1.80 2.68; Ga 71: 1.19 -2.16 2.81; Ga 70: -3.12 0.74 1.94; O 100: -2.85 -1.29 -2.08; Ga 16: 2.41 2.62 1.34; Ga 24: -1.29 1.47 -3.44; O 145: -2.82 1.69 -2.25", "about_this_form": ["This form came from a search for H on metal, which usually isn't the lowest at this charge: in r²SCAN a hydroxyl beside a metal–metal bond is often lower."], "nuclei": [{"nucleus": "²H of atom 180", "is": "an H on metal", "neighbours_(and_how_many_O_each_metal_has)": "Ga at 1.51 Å (3 O); nearest O at 2.25 and 2.46 Å", "C_Q_MHz": {"r²SCAN": 0.099, "LAK": 0.103, "HSE06": 0.099}, "η": {"r²SCAN": 0.02, "LAK": 0.02, "HSE06": 0.02}}, {"nucleus": "¹⁷O of atom 157", "is": "the most changed O within 4 Å", "neighbours_(and_how_many_O_each_metal_has)": "Ga at 1.84 Å (4 O), Ga at 1.89 Å (5 O), Ga at 1.97 Å (5 O); H at 2.25 Å", "from_the_defect_Å": 2.24, "in_the_perfect_film": "Ga at 1.89 Å (4 O), Ga at 1.90 Å (4 O), Ga at 1.95 Å (4 O)", "moved_from_there_Å": 1.11, "in_the_perfect_film_in_r²SCAN": {"C_Q_MHz": 5.85, "η": 0.47}, "C_Q_MHz": {"r²SCAN": 4.8, "LAK": 4.56, "HSE06": 4.94}, "η": {"r²SCAN": 0.51, "LAK": 0.52, "HSE06": 0.51}}, {"nucleus": "⁷¹Ga of atom 4", "is": "the nearest metal to an H on metal", "neighbours": "O at 1.83, 1.92 and 1.96 Å; H at 1.51 Å; nearest metal Ga at 2.85 Å", "from_the_defect_Å": 1.51, "in_the_perfect_film": "O at 1.80, 1.89, 1.89 and 1.90 Å; nearest metal Ga at 2.88 Å", "moved_from_there_Å": 0.27, "in_the_perfect_film_in_r²SCAN": {"C_Q_MHz": 18.4, "η": 0.94}, "C_Q_MHz": {"r²SCAN": -38.7, "LAK": -38.5, "HSE06": -39.7}, "η": {"r²SCAN": 0.98, "LAK": 0.98, "HSE06": 0.98}}], "other_atoms_within_4_Å": {"columns": "the atom (and its neighbours), its distance from the defect in Å, C_Q in MHz in the perfect film in r²SCAN, the same here in r²SCAN, LAK and HSE06, and η here in r²SCAN", "rows": ["Ga 40 (4 O) 2.41 12.3 -10.6 -10.6 -10.9 0.98", "O 147 (Ga3) 2.46 6.38 6.76 6.38 6.94 0.12", "O 101 (Ga3) 2.59 5.86 5.44 5.06 5.62 0.74", "O 125 (Ga3) 2.92 5.17 4.83 4.49 5.00 0.59", "O 83 (Ga3) 3.02 4.74 5.11 4.84 5.26 0.19", "O 99 (Ga3) 3.04 5.69 5.59 5.18 5.82 0.88", "O 134 (Ga3) 3.10 5.47 5.56 5.09 5.80 0.61", "Ga 59 (5 O) 3.10 9.4 11.5 11.6 11.8 0.61", "O 160 (Ga3) 3.11 5.07 5.24 4.83 5.46 0.28", "O 94 (Ga3) 3.12 4.98 5.30 4.95 5.49 0.43", "Ga 19 (4 O) 3.16 19.3 -13.7 -13.6 -14.1 0.87", "Ga 10 (5 O) 3.27 8.1 7.6 7.6 8.0 0.62", "Ga 35 (5 O, was 4 O) 3.53 24.3 -14.4 -14.5 -15.0 0.49", "O 88 (Ga3) 3.64 -4.12 -4.75 -4.53 -4.86 0.91", "Ga 71 (4 O) 3.74 25.5 21.3 21.2 22.0 0.81", "Ga 70 (5 O, was 4 O) 3.74 -23.6 18.8 18.6 19.2 0.83", "O 100 (Ga3) 3.75 6.07 5.26 4.93 5.42 0.54", "Ga 16 (5 O) 3.80 -10.9 -14.8 -14.8 -15.2 0.43", "Ga 24 (6 O) 3.95 15.4 15.3 15.6 15.7 0.76", "O 145 (Ga3) 3.98 5.22 5.56 5.16 5.79 0.48"]}, "run_times": ["r²SCAN ground state, with core levels and field gradients, in VASP, 2 runs (180 to 181 atoms): 453 to 736 s each on 16 vCPUs (AMD EPYC, Intel Xeon).", "LAK ground state, with core levels and field gradients, in VASP (181 atoms): 728 s on 16 vCPUs (AMD EPYC).", "HSE06 ground state, with core levels and field gradients, in VASP (181 atoms): 3,545 s on 16 vCPUs (AMD EPYC)."]}